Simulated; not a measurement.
{"material": "amorphous Sn₀.₉Al₀.₁O₁.₉₅ on GaN", "family": "amorphous insulators on GaN and silicon carbide", "design": {"channel": "GaN", "host": "Sn", "guest": "Al", "share": 0.1, "nitrogen": 0}, "what": "one cell of amorphous Sn₀.₉Al₀.₁O₁.₉₅", "formula": "Al4Sn34O74", "method": "Quenched from the melt with the learned potential PET-MAD, which also gave the vibrations, and relaxed with its cell in r²SCAN (our DFT code). The gap with vibrations is from one snapshot, so its difference from the gap at rest is noisy. A gap is at Γ. It passes over one filled level for every 20 anions, and up to as many empty ones that are spread over fewer than ten atoms. The optical permittivity is from r²SCAN in VASP.", "check_against_measurements": {"summary": "Barriers for holes were compared with 18 photoemission values from three groups, mostly of simple oxides on GaN. A change of insulator within one group's values was 0.63 eV off, against 1.03 eV for predicting no change, but among the metal oxides alone it was hardly better than predicting no change. Barriers for electrons failed the same check (1.6 eV off, no better than no change), and oxynitrides, the interface's own dipole and the other properties are unchecked.", "properties": {"barrier for holes": {"bar": "missed, with an error in a change of 0.63 eV, where 0.5 was allowed and predicting no change gives 1.03", "least_change_taken_as_resolved": "0.65 eV"}}, "failed": {"barrier for electrons": "an error in a change of 1.63 eV, against a bar of 0.50 and 1.60 for predicting no change"}}, "known_limit": "Against 12 measured cases on GaN and SiC, ten of this method's conduction edges were within about 0.8 eV, as often high as low. MgO's was about 3 eV too low, and that of an oxide of Al and Ti 1.5 eV too high. So a change in the barrier for electrons between insulators was no better than predicting none.", "caveats": ["By our own rule, a cell is partly crystallised if its cations' strongest Bragg peak is over half a perfect crystal's. Glassy ones have 0.15 to 0.4 of it, and some lie between.", "The hybrid's gaps of these glasses can miss those of real films by about 2 eV either way. Silica's is 9.9 eV against a measured 8.9 (Afanas'ev and Stesmans, 2000), and MgO's barriers on GaN are 2.3 eV for holes and 0.1 for electrons, against a measured 1.2 and 2.8 (Supardan and colleagues, 2019)."], "quench_ps": 14.4, "partly_crystallised": false, "density_g_cm3": 5.491, "optical_permittivity_zz": 3.624, "gap_ev": {"r2scan": 1.669, "hse06": 2.653, "dielectric_dependent_pbe0": 3.623, "dielectric_dependent_pbe0_with_vibrations": 3.549}, "cations": {"Al": {"anions_around": 4.5, "median_bond_angstrom": 1.801}, "Sn": {"anions_around": 5.588, "median_bond_angstrom": 2.053}}, "largest_force_left_ev_angstrom": 0.041, "structure_from_learned_potential": {"lattice_angstrom": [[11.755, 0.0, 0.0], [0.0, 11.755, 0.0], [0.0, 0.0, 11.755]], "sites_fractional": [["O", 0.3072, 0.0726, 0.8158], ["O", 0.3334, 0.3066, 0.7595], ["O", 0.3782, 0.9336, 0.9803], ["O", 0.3874, 0.7423, 0.1666], ["Sn", 0.012, 0.0531, 0.9902], ["Sn", 0.0466, 0.5231, 0.6669], ["Sn", 0.1831, 0.9876, 0.7411], ["Sn", 0.0377, 0.5351, 0.9925], ["O", 0.1162, 0.3765, 0.7017], ["O", 0.2777, 0.5358, 0.7675], ["O", 0.0594, 0.6646, 0.5808], ["Sn", 0.5247, 0.8764, 0.8797], ["O", 0.1244, 0.7369, 0.1959], ["O", 0.8757, 0.5497, 0.6571], ["O", 0.148, 0.399, 0.948], ["Sn", 0.7711, 0.1813, 0.1267], ["Sn", 0.5874, 0.9537, 0.6168], ["O", 0.1277, 0.1628, 0.7116], ["O", 0.1469, 0.0148, 0.1016], ["Sn", 0.5309, 0.4922, 0.5137], ["O", 0.4693, 0.4556, 0.8577], ["Sn", 0.8572, 0.9397, 0.7892], ["O", 0.1529, 0.5147, 0.1268], ["Sn", 0.7087, 0.6506, 0.3837], ["O", 0.5324, 0.3196, 0.1299], ["O", 0.9726, 0.3894, 0.5493], ["Sn", 0.0497, 0.9741, 0.5276], ["O", 0.9415, 0.5693, 0.1541], ["O", 0.7963, 0.7174, 0.0941], ["O", 0.0561, 0.5903, 0.8248], ["O", 0.651, 0.4687, 0.6362], ["O", 0.8831, 0.1054, 0.8455], ["O", 0.8983, 0.9213, 0.9682], ["Sn", 0.7828, 0.5148, 0.1107], ["O", 0.7127, 0.8285, 0.3245], ["O", 0.5905, 0.2654, 0.7943], ["O", 0.7251, 0.6277, 0.8246], ["O", 0.4311, 0.1582, 0.5918], ["O", 0.5757, 0.8164, 0.7148], ["Sn", 0.3031, 0.0972, 0.9974], ["Sn", 0.4075, 0.2404, 0.213], ["Sn", 0.8811, 0.8595, 0.3524], ["O", 0.3907, 0.4098, 0.5702], ["O", 0.1993, 0.2417, 0.4742], ["O", 0.6841, 0.5403, 0.244], ["O", 0.2334, 0.6956, 0.9543], ["O", 0.7802, 0.2244, 0.6445], ["O", 0.7034, 0.9021, 0.8798], ["Sn", 0.6196, 0.6515, 0.7028], ["O", 0.573, 0.8689, 0.0523], ["Sn", 0.128, 0.9028, 0.2231], ["Sn", 0.4293, 0.9034, 0.1491], ["O", 0.4494, 0.9005, 0.5371], ["O", 0.3493, 0.3518, 0.3222], ["O", 0.4359, 0.1969, 0.9353], ["O", 0.881, 0.4838, 0.9653], ["O", 0.7335, 0.006, 0.1471], ["Sn", 0.8011, 0.399, 0.5861], ["Al", 0.7689, 0.4947, 0.8639], ["O", 0.3966, 0.1384, 0.3658], ["Sn", 0.7475, 0.8699, 0.0428], ["Sn", 0.3673, 0.6018, 0.8918], ["O", 0.6982, 0.2185, 0.9776], ["Sn", 0.4446, 0.1706, 0.7605], ["O", 0.9214, 0.7828, 0.7577], ["O", 0.351, 0.5213, 0.048], ["O", 0.9727, 0.1274, 0.5166], ["Sn", 0.5488, 0.3348, 0.9606], ["O", 0.1018, 0.9403, 0.8919], ["O", 0.6352, 0.0508, 0.4802], ["O", 0.5536, 0.3516, 0.4183], ["Sn", 0.8938, 0.7114, 0.5912], ["Sn", 0.3628, 0.9844, 0.4268], ["O", 0.2175, 0.9885, 0.5515], ["O", 0.7917, 0.2744, 0.4427], ["Al", 0.2459, 0.4107, 0.0656], ["O", 0.6645, 0.1775, 0.2637], ["O", 0.8769, 0.691, 0.3981], ["O", 0.3934, 0.0799, 0.1423], ["Sn", 0.3656, 0.2706, 0.474], ["Sn", 0.0898, 0.7629, 0.8484], ["Sn", 0.7585, 0.2209, 0.8136], ["Al", 0.9494, 0.7188, 0.1299], ["Sn", 0.7957, 0.1175, 0.5138], ["Sn", 0.6594, 0.0036, 0.3094], ["O", 0.0164, 0.9737, 0.692], ["O", 0.0478, 0.9314, 0.3662], ["O", 0.1476, 0.1634, 0.9456], ["O", 0.7897, 0.3488, 0.1823], ["Sn", 0.1802, 0.2817, 0.8257], ["O", 0.5305, 0.0193, 0.7688], ["O", 0.5471, 0.6305, 0.4232], ["Sn", 0.6963, 0.3595, 0.327], ["O", 0.8117, 0.3784, 0.7815], ["O", 0.0163, 0.7102, 0.9958], ["O", 0.7527, 0.4861, 0.4385], ["O", 0.6731, 0.4588, 0.9809], ["Al", 0.3893, 0.4496, 0.7195], ["O", 0.2844, 0.9194, 0.2892], ["O", 0.4727, 0.5815, 0.6589], ["O", 0.492, 0.7094, 0.8797], ["O", 0.5032, 0.9429, 0.2979], ["Sn", 0.0736, 0.2561, 0.5756], ["O", 0.2862, 0.2725, 0.0948], ["O", 0.2048, 0.8187, 0.738], ["Sn", 0.2547, 0.6569, 0.1216], ["O", 0.758, 0.994, 0.6542], ["O", 0.7217, 0.7087, 0.5681], ["O", 0.8245, 0.0252, 0.3664], ["O", 0.947, 0.8573, 0.193], ["O", 0.9113, 0.871, 0.5236], ["O", 0.933, 0.1568, 0.0947]]}, "structure_after_r2scan": {"lattice_angstrom": [[11.822, -0.252, 0.296], [-0.252, 11.529, 0.223], [0.296, 0.223, 11.839]], "sites_fractional": [["O", 0.3092, 0.0621, 0.8187], ["O", 0.3373, 0.3061, 0.7618], ["O", 0.3767, 0.9253, 0.9887], ["O", 0.3814, 0.7277, 0.1759], ["Sn", 0.0143, 0.0525, 0.9904], ["Sn", 0.0402, 0.5323, 0.6608], ["Sn", 0.1839, 0.9979, 0.7338], ["Sn", 0.0541, 0.5486, 0.991], ["O", 0.1169, 0.3888, 0.6996], ["O", 0.282, 0.526, 0.7818], ["O", 0.0552, 0.6822, 0.5752], ["Sn", 0.5197, 0.8722, 0.887], ["O", 0.1206, 0.7303, 0.1923], ["O", 0.8723, 0.5547, 0.6497], ["O", 0.1444, 0.3988, 0.958], ["Sn", 0.7713, 0.1853, 0.1204], ["Sn", 0.5808, 0.953, 0.6209], ["O", 0.1304, 0.1718, 0.7154], ["O", 0.1517, 0.0082, 0.0935], ["Sn", 0.5404, 0.492, 0.5151], ["O", 0.4741, 0.4551, 0.861], ["Sn", 0.8487, 0.9474, 0.7855], ["O", 0.1427, 0.4908, 0.1511], ["Sn", 0.7154, 0.6533, 0.3727], ["O", 0.531, 0.3122, 0.1263], ["O", 0.9761, 0.3959, 0.5509], ["Sn", 0.0542, 0.9841, 0.5187], ["O", 0.9441, 0.5751, 0.1478], ["O", 0.796, 0.7208, 0.0987], ["O", 0.0555, 0.5985, 0.8139], ["O", 0.6517, 0.4652, 0.637], ["O", 0.8786, 0.1126, 0.8295], ["O", 0.8895, 0.9281, 0.9649], ["Sn", 0.7889, 0.5173, 0.103], ["O", 0.7179, 0.8326, 0.3199], ["O", 0.5916, 0.2663, 0.7969], ["O", 0.7269, 0.6272, 0.8222], ["O", 0.4369, 0.1598, 0.5971], ["O", 0.5734, 0.8119, 0.7225], ["Sn", 0.2989, 0.09, 0.0023], ["Sn", 0.4027, 0.2319, 0.2146], ["Sn", 0.8844, 0.876, 0.3446], ["O", 0.3937, 0.4118, 0.5715], ["O", 0.2075, 0.2464, 0.4815], ["O", 0.691, 0.5349, 0.2423], ["O", 0.2156, 0.6519, 0.9785], ["O", 0.7715, 0.2285, 0.6387], ["O", 0.6975, 0.902, 0.8825], ["Sn", 0.6237, 0.648, 0.7051], ["O", 0.5683, 0.8618, 0.0592], ["Sn", 0.1352, 0.8958, 0.2225], ["Sn", 0.4268, 0.8954, 0.1566], ["O", 0.4442, 0.8962, 0.5464], ["O", 0.3619, 0.35, 0.322], ["O", 0.4307, 0.1953, 0.9373], ["O", 0.8931, 0.4954, 0.959], ["O", 0.7305, 0.0074, 0.1471], ["Sn", 0.8015, 0.4016, 0.581], ["Al", 0.7824, 0.4971, 0.8618], ["O", 0.3984, 0.1324, 0.3705], ["Sn", 0.7395, 0.8713, 0.0446], ["Sn", 0.3618, 0.5824, 0.911], ["O", 0.6966, 0.2144, 0.9759], ["Sn", 0.4445, 0.1702, 0.7639], ["O", 0.9057, 0.7881, 0.7513], ["O", 0.3472, 0.4961, 0.0661], ["O", 0.9753, 0.1365, 0.5168], ["Sn", 0.5504, 0.3331, 0.9601], ["O", 0.0911, 0.9476, 0.8825], ["O", 0.6369, 0.0486, 0.4801], ["O", 0.5598, 0.3463, 0.4265], ["Sn", 0.8888, 0.7197, 0.5806], ["Sn", 0.3645, 0.9713, 0.4278], ["O", 0.2204, 0.9901, 0.5422], ["O", 0.7998, 0.2784, 0.435], ["Al", 0.2293, 0.3903, 0.0825], ["O", 0.6635, 0.1797, 0.2629], ["O", 0.881, 0.7022, 0.3919], ["O", 0.3929, 0.0711, 0.1442], ["Sn", 0.3767, 0.2696, 0.4756], ["Sn", 0.0619, 0.7756, 0.8268], ["Sn", 0.7543, 0.221, 0.8093], ["Al", 0.9504, 0.7275, 0.1227], ["Sn", 0.7985, 0.1194, 0.5113], ["Sn", 0.6582, 0.0045, 0.3121], ["O", 0.0209, 0.9728, 0.6831], ["O", 0.0519, 0.953, 0.3553], ["O", 0.1513, 0.1672, 0.9432], ["O", 0.7972, 0.3503, 0.1768], ["Sn", 0.1807, 0.2969, 0.8258], ["O", 0.5314, 0.0193, 0.7723], ["O", 0.5537, 0.6301, 0.4153], ["Sn", 0.7012, 0.3574, 0.3254], ["O", 0.8195, 0.3802, 0.7794], ["O", 0.0121, 0.7232, 0.9846], ["O", 0.7545, 0.4894, 0.4361], ["O", 0.6826, 0.456, 0.9803], ["Al", 0.395, 0.4533, 0.7213], ["O", 0.285, 0.905, 0.2941], ["O", 0.4784, 0.583, 0.6578], ["O", 0.4793, 0.7046, 0.8982], ["O", 0.5028, 0.9339, 0.3023], ["Sn", 0.0776, 0.2647, 0.5793], ["O", 0.2727, 0.2517, 0.1109], ["O", 0.2012, 0.8251, 0.7386], ["Sn", 0.2508, 0.6313, 0.1448], ["O", 0.7551, 0.994, 0.6496], ["O", 0.7197, 0.7125, 0.5643], ["O", 0.8254, 0.0376, 0.3588], ["O", 0.957, 0.8653, 0.1874], ["O", 0.9091, 0.8844, 0.5148], ["O", 0.9328, 0.1609, 0.0835]]}, "run_times": ["r²SCAN and HSE06 on the channel's crystal in our DFT code (4 atoms): 11 s on 16 vCPUs (Intel Xeon).", "melt, quench and vibrations of the glass with PET-MAD, 6 runs (112 atoms): 1,582 to 2,910 s each on 4 vCPUs (AMD EPYC, Intel Xeon).", "r²SCAN relaxation of the glass in our DFT code, 6 runs (112 atoms): 161 to 542 s each on 16 vCPUs (AMD EPYC).", "levels of the glass in our DFT code, once with HSE06 and twice with dielectric-dependent PBE0, 6 runs (112 atoms): 300 to 754 s each on 16 vCPUs (AMD EPYC, Intel Xeon).", "melt and quench of the insulator on the channel with PET-MAD, 10 runs (295 atoms): 721 to 1,666 s each on 16 vCPUs (AMD EPYC, Intel Xeon).", "r²SCAN relaxation of the stack in our DFT code, 10 runs (385 atoms): 382 to 827 s each on 16 vCPUs (AMD EPYC, Intel Xeon)."]}